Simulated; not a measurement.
{"formula": "Zr2NiN", "space_group": "Cmcm", "property": "electric field gradients and quadrupole couplings", "method": {"name": "r²SCAN", "program": "our DFT code", "known_error": "In our tests on 74 crystals, 83 quadrupole couplings of various elements lay typically 10% from the measured ones, and within 25% four times in five, though small ones can be far off."}, "notes": ["The gradients are for atoms at rest. Vzz is the tensor's principal value of largest size. A coupling is the size of eQVzz/h, for the isotope's tabulated quadrupole moment Q (Stone, IAEA, INDC(NDS)-0833, 2021). A site's number counts its element's sites in the structure's order.", "The gradient at Ni is less sure than the known error says. In our repeats of gradients over 0.3 × 10²¹ V/m² that passed our other checks, our DFT code's and VASP's sizes differed by over a quarter at 17 of 48 sites of Ni and 12 of 44 of Ir, against 4% of all others."], "caution": "Some of these results are doubtful; see the notes after them.", "values": {"sites": {"Zr1": {"Vzz_1e21_V_per_m2": -3.59, "asymmetry": 0.22, "isotope": "91Zr", "quadrupole_coupling_size_MHz": 15.3, "highest_NQR_line_MHz": 4.55}, "Zr2": {"Vzz_1e21_V_per_m2": -9.28, "asymmetry": 0.06, "isotope": "91Zr", "quadrupole_coupling_size_MHz": 39.5, "highest_NQR_line_MHz": 11.8}, "Ni": {"Vzz_1e21_V_per_m2": -8.93, "asymmetry": 0.68, "isotope": "61Ni", "quadrupole_coupling_size_MHz": 35.0, "highest_NQR_line_MHz": 18.8}, "N": {"Vzz_1e21_V_per_m2": -2.21, "asymmetry": 0.11, "Vzz_axis": "along b (towards a neighbouring Zr)", "isotope": "14N", "quadrupole_coupling_size_MHz": 1.09, "highest_NQR_line_MHz": 0.847}}}, "structure": {"cell": {"a": 3.349, "b": 20.087, "c": 3.42}, "sites": [["Zr", "4c", 0, 0.0832, 0.25], ["Zr", "4c", 0, 0.3037, 0.25], ["Ni", "4c", 0, 0.458, 0.25], ["N", "4c", 0, 0.1936, 0.25]], "relaxed_in": "r²SCAN", "starting_structure": "a calculated one from the Alexandria database"}, "ground_state": {"method": "r²SCAN", "program": "our DFT code", "energy_above_hull_meV_per_atom": 56, "magnetic_order": "none"}, "repeats": [{"of": "a calculation of field gradients", "report": ["Electric field gradients at N, by VASP in r²SCAN, for the crystal at rest. Vzz is the tensor's principal value of largest size, in 10²¹ V/m², and η its asymmetry. C_Q is the size of eQVzz/h, for ¹⁴N, which has spin 1 and Q = +20.44 mb. Every atom is held where it was in our DFT code's calculation of the field gradients.", "N: Vzz = −2.27 along b (towards a neighbouring Zr) and η = 0.11, so ¹⁴N has C_Q = 1.12 MHz and its highest NQR line at 0.871 MHz.", "Vzz at other sites: Zr1 −3.53, Zr2 −9.16, Ni −8.72.", "In our tests in r²SCAN, gradients of over 10²¹ V/m² differed between the two codes by 2.5% in the median, and by 14% or more at one site in ten.", "The number of sites follows from the structure, which the repeat holds, so it isn't checked."]}], "notes_on_the_results": {"notes": ["By Löwdin's projections, N's p orbital along the axis of Vzz holds 1.44 electrons, and the two across it 1.40 each on average. These counts move charge from anions to cations, so they compare only between sites with like neighbours, and to about 0.03 electron. In our tests an imbalance of under 0.2 electron followed the gradient poorly.", "At Zr1, Zr2 and Ni, a coarser mesh of k-points may change the gradient by up to a quarter, or by 0.04 × 10²¹ V/m² where it is small."]}, "run_times": {"this_property": ["Our DFT code, r²SCAN single point with electric field gradients, 2 runs (8 atoms): 22 s (1,600 k-points) and 38 s (3,500 k-points) on 16 vCPUs (Intel Xeon).", "Our DFT code, r²SCAN single point (8 atoms, 810 k-points): 75 s on 4 vCPUs (Intel Xeon).", "Together these used 21 vCPU-minutes."]}}